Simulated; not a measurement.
{"formula": "Lu4B3C4", "space_group": "P-1", "property": "relaxed structure and formation energy", "method": {"name": "r²SCAN", "program": "dft", "known_error": "On alloys and other crystals with few anions or none in our tests, it missed measured formation enthalpies by 0.05 eV per atom and volumes by 1.5% on average. Its competing phases and elements may have used one too. Put on one zero, their energies agreed within 0.13 meV per atom in nine of ten, but about one magnetic run in fifty ended in another state."}, "notes": ["The hull is built from a list of measured and predicted phases of these elements, in the same method. Most of those were relaxed by a learned potential and then loosely by DFT, which in a few left the potential's cell as it was.", "The states at the Fermi level are averaged over about 0.1 eV.", "A label such as Lu1 counts that element's sites, in the structure's order.", "The crystal's structure is within 0.1 Å of space group C2/m."], "structure": {"cell": {"a": 3.396, "b": 3.483, "c": 11.775, "alpha": 92.38, "beta": 98, "gamma": 90.02}, "sites": [["Lu", "2i", 0.1775, 0.9795, 0.3496], ["Lu", "2i", 0.4231, 0.5469, 0.8578], ["B", "1a", 0, 0, 0], ["B", "2i", 0.269, 0.5055, 0.5405], ["C", "2i", 0.0681, 0.9462, 0.1237], ["C", "2i", 0.3315, 0.5234, 0.6692]], "relaxed_in": "r²SCAN", "before_relaxation": {"source": "a calculated one from the Materials Project", "space_group": "P-1", "cell": {"a": 3.397, "b": 3.482, "c": 11.765, "alpha": 92.5, "beta": 96.37, "gamma": 90.09}, "sites": [["Lu", "2i", 0.1916, 0.9779, 0.3495], ["Lu", "2i", 0.3922, 0.5492, 0.8581], ["B", "1a", 0, 0, 0], ["B", "2i", 0.266, 0.5061, 0.5409], ["C", "2i", 0.1052, 0.9418, 0.1216], ["C", "2i", 0.3153, 0.5249, 0.669]]}}, "values": {"formation_energy_eV_per_atom": -0.648, "energy_above_hull_meV_per_atom": 0, "cohesive_energy_eV_per_atom": 6.68, "band_gap_eV": 0.0, "states_at_fermi_level_per_eV_per_atom": 0.16, "unenhanced_sommerfeld_coefficient_mJ_per_K2_per_mol_of_atoms": 0.38, "density_g_per_cm3": 9.4, "volume_Å3_per_atom": 12.53, "magnetic_order": "none", "dimensions_of_bonding": 3, "is_polar": false, "nearest_neighbours_Å": {"B–C": 1.46, "Lu–C": 2.2}, "neighbours": {"Lu1": "5 C (4 at 2.44 and 1 at 2.63 Å), 6 B (4 at 2.75, 1 at 2.82 and 1 at 2.83 Å) and 8 Lu at 3.40 to 3.48 Å", "Lu2": "5 C (1 at 2.20, 2 at 2.43 and 2 at 2.45 Å), 4 B at 2.79 to 3.10 Å and 9 Lu at 3.35 to 3.48 Å [1 more B at 3.70 Å]", "B1": "2 C at 1.46 Å (180° apart) and 4 Lu (2 at 2.79 and 2 at 2.83 Å)", "B2": "1 C at 1.50 Å, 2 B at 1.94 and 1.95 Å and 6 Lu (4 at 2.75, 1 at 2.82 and 1 at 2.83 Å)", "C1": "1 B at 1.46 Å and 5 Lu (2 at 2.43, 2 at 2.45 and 1 at 2.63 Å)", "C2": "1 B at 1.50 Å and 5 Lu (1 at 2.20 and 4 at 2.44 Å)"}, "lowest_mixture_of_other_formulas": [{"formula": "Lu3BC3", "space_group": "Cmcm", "share_of_atoms": 0.636, "formation_energy_eV_per_atom": -0.641, "structure_is_from": "the Materials Project"}, {"formula": "LuB2C", "space_group": "Pbam", "share_of_atoms": 0.364, "formation_energy_eV_per_atom": -0.625, "structure_is_from": "the Materials Project"}], "energy_above_that_mixture_meV_per_atom": -14}, "notes_on_the_results": {"notes": ["DFT reaches this structure both by itself and after a learned potential has taken the relaxation's first steps. No distortion of lower symmetry was looked for, except any that an order of spins or orbitals brings, so the crystal may be unstable against one.", "The formation energy is relative to hcp Lu (ferromagnetic in r²SCAN, unlike the real metal; the moments lower it by about 25 meV per atom), α-rhombohedral B and graphite.", "No lower state came from starting with parallel spins."]}, "run_times": {"relaxation_and_ground_state": ["r²SCAN single point, 2 runs (11 atoms, 72 k-points, spin-polarised): 14 s each on 4 vCPUs (AMD EPYC).", "r²SCAN single point, 3 runs (11 atoms, 270 k-points, light settings): from 8 s to 16 s (spin-polarised) on 16 vCPUs (AMD EPYC), summing to 36 s.", "r²SCAN relaxation, 3 runs (11 atoms): from 12 s (112 k-points, 4 steps) to 59 s (720 k-points, 7 steps) on 16 vCPUs (AMD EPYC), summing to 1.8 min.", "r²SCAN single point with band energies (11 atoms, 360 k-points, bands at 826 k-points): 21 s on 16 vCPUs (AMD EPYC).", "Together these used 45 vCPU-minutes."]}}